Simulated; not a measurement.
{"formula": "Si2Te", "space_group": "Cmcm", "property": "Seebeck coefficient against doping and temperature", "of": {"carriers": "electrons"}, "method": {"name": "Boltzmann equation at a constant relaxation time, on HSE06's bands with spin–orbit coupling, as our own script fitted them to its levels and r²SCAN's", "program": "The DFT code and BoltzTraP2 26.3.1", "known_error": "In our tests on five undoped semimetals at 300 K, it had the wrong sign in two, and missed the measured coefficients by 8 to 79 μV/K, while it gave another, Fe₂VAl, a false gap of about 1 eV. In later tests with the DFT code on ScAs and WSi₂, whose bands overlap by over 1 eV, it had the right signs, and missed their small coefficients by up to 7 μV/K. Our only test on a doped crystal whose bands overlap by over 0.1 eV in r²SCAN was Cu₃SbSe₄, which is really a semiconductor, and there it missed measured coefficients by up to 370 μV/K. Our checks add no k-points between the lines that a note describes, so a value can occasionally be off by several times what they show, above all where many bands cross near an edge, as in a supercell."}, "notes": ["Each mass is that of one parabolic band with as many electrons and the same conductivity or Seebeck coefficient. Those are of the electrons alone, and count the undoped crystal's own among them.", "While one sign of carrier conducts, the coefficient depends on how the relaxation time changes with energy, and not on its length. The second set of values has scattering in proportion to the density of states, which in doped crystals missed measurements by more, nearly always falling short, and sometimes had the wrong sign.", "Doping only moves the Fermi level in the static crystal's bands, which is crude at 10²¹ per cm³. Phonon drag and polarons are left out, and whether the crystal can be so doped or so heated isn't calculated."], "caution": "Some of these results are doubtful; see the notes after them.", "values": {"net_doping_per_cm3": [1e+18, 1e+19, 1e+20, 1e+21], "seebeck_coefficient_microvolt_per_K": {"300 K": [-42, -154, -83, -45], "600 K": [-21, -59, -140, -82], "900 K": [-25, -43, -148, -113]}, "seebeck_coefficient_with_scattering_by_density_of_states_microvolt_per_K": {"300 K": [-30, -119, -73, -28], "600 K": [-3, -31, -87, -18], "900 K": [10, 0, -60, -29]}, "seebeck_coefficient_by_axis_microvolt_per_K": {"a": {"300 K": [-57, -163, -88, -35], "600 K": [-38, -75, -139, -66], "900 K": [-31, -48, -141, -94]}, "b": {"300 K": [244, 150, null, -72], "600 K": [225, 227, -13, -132], "900 K": [186, 183, 56, -171]}, "c": {"300 K": [-201, -201, -72, -60], "600 K": [-175, -187, -157, -105], "900 K": [-208, -216, -228, -139]}}, "conductivity_over_relaxation_time_1e18_per_ohm_m_s": {"300 K": [0.81, 1.1, 8.0, 57], "600 K": [3.1, 3.2, 8.0, 56], "900 K": [6.4, 6.4, 9.2, 55]}, "conductivity_over_relaxation_time_by_axis_1e18_per_ohm_m_s": {"a": {"300 K": [1.7, 2.5, 19, 110], "600 K": [6.8, 7.1, 18, 110], "900 K": [14, 14, 20, 100]}, "b": {"300 K": [0.31, 0.2, null, 9.0], "600 K": [1.3, 1.1, 0.49, 9.5], "900 K": [2.8, 2.6, 1.5, 10]}, "c": {"300 K": [0.4, 0.75, 5.1, 52], "600 K": [1.3, 1.5, 5.0, 52], "900 K": [2.7, 2.9, 5.8, 53]}}, "undoped_seebeck_coefficient_microvolt_per_K": {"300 K": -20, "600 K": -17, "900 K": -23}, "undoped_seebeck_coefficient_with_scattering_by_density_of_states_microvolt_per_K": {"300 K": -13, "600 K": 0, "900 K": 11}, "undoped_seebeck_coefficient_by_axis_microvolt_per_K": {"a": {"300 K": -36, "600 K": -34, "900 K": -29}, "b": {"300 K": 247, "600 K": 224, "900 K": 186}, "c": {"300 K": -195, "600 K": -174, "900 K": -207}}, "undoped_conductivity_over_relaxation_time_1e18_per_ohm_m_s": {"300 K": 0.8, "600 K": 3.1, "900 K": 6.4}, "undoped_conductivity_over_relaxation_time_by_axis_1e18_per_ohm_m_s": {"a": {"300 K": 1.7, "600 K": 6.7, "900 K": 14}, "b": {"300 K": 0.34, "600 K": 1.3, "900 K": 2.8}, "c": {"300 K": 0.37, "600 K": 1.3, "900 K": 2.7}}, "undoped_carriers_of_each_sign_per_cm3": {"300 K": 5e+18, "600 K": 2.1e+19, "900 K": 4.5e+19}, "fermi_level_above_the_conduction_band_bottom_eV": {"300 K": [-0.02, 0.0, 0.11, 0.37], "600 K": [-0.02, -0.01, 0.09, 0.36], "900 K": [-0.03, -0.02, 0.06, 0.34]}, "conductivity_mass_in_electron_masses": {"300 K": [0.33, 0.33, 0.35, 0.5], "600 K": [0.36, 0.36, 0.37, 0.5], "900 K": [0.39, 0.39, 0.41, 0.51]}, "seebeck_mass_in_electron_masses": {"300 K": [0.64, 0.64, 0.63, 1.5], "600 K": [0.67, 0.67, 0.7, 1.4], "900 K": [0.81, 0.81, 0.87, 1.4]}, "highest_power_factor_over_relaxation_time_1e10_W_per_m_K2_s": {"300 K": 12, "600 K": 37, "900 K": 71}, "doping_at_that_power_factor_per_cm3": {"300 K": 7e+20, "600 K": 1e+21, "900 K": 1e+21}, "seebeck_coefficient_at_that_power_factor_microvolt_per_K": {"300 K": -54, "600 K": -82, "900 K": -113}, "with_a_coefficient_of_at_least_100_microvolt_per_K": {"highest_power_factor_over_relaxation_time_1e10_W_per_m_K2_s": {"300 K": 6.2, "600 K": 32}, "doping_at_that_power_factor_per_cm3": {"300 K": 5e+19, "600 K": 5e+20}, "seebeck_coefficient_at_that_power_factor_microvolt_per_K": {"300 K": -119, "600 K": -101}}, "gap_of_these_bands_eV": 0.05}, "structure": {"cell": {"a": 3.975, "b": 20.417, "c": 3.83}, "sites": [["Si", "4c", 0, 0.0336, 0.25], ["Si", "4c", 0, 0.5973, 0.25], ["Te", "4c", 0, 0.322, 0.25]], "relaxed_in": "r²SCAN+rVV10", "starting_structure": "a calculated one from the Alexandria database"}, "ground_state": {"method": "r²SCAN+rVV10", "program": "dft", "energy_above_hull_meV_per_atom": null, "magnetic_order": "none"}, "notes_on_the_results": {"notes": ["The bands are r²SCAN's, corrected by a fit to HSE06's own levels at 79 k-points. Near the edges the fit misses a point that is left out of it by about 7 meV, on average.", "The bands have a gap of 0.05 eV, against an overlap of 0.23 eV in r²SCAN with spin–orbit coupling. A narrow gap or an overlap can change much with the method, and these results with it.", "Within 0.3 eV of their bottom, the conduction bands have minima at Γ (one valley) and at a point near k = (0.43, 0.01, 0.43) (4 valleys, 0.26 eV higher). Here k is in the reciprocal axes of the conventional cell. Valleys with a barrier of under 15 meV between them count as one. Where two bands cross, the interpolation can make the crossing look like a valley.", "The sums count the calculated bands' states within 1.2 eV of the band edges, with BoltzTraP2's limit on the Fermi function's argument (fd._FD_XMAX) set to 60. For the second set, our script finds the mean squared velocity at each energy in bins of 0.005 meV, on up to eight randomly shifted k-meshes.", "BoltzTraP2 interpolated the bands from 1,030 k-points that symmetry leaves distinct, and misses further points near the edges by about 1 meV. The crystal's lattice planes lie up to 10.2 Å apart, so each k-point near a band edge was put on a line of 16 across the zone, at right angles to those planes. As a check, the sums were repeated with lines of half as many, and with a Fourier series that is smoother from one line to the next, and on a coarser mesh of the interpolated bands, each time with other random shifts. That changes the given tables of Seebeck coefficients and conductivities by 4% or less, with a coefficient's size taken as at least 86 μV/K and at most 500. Any that it changes by over 5%, or doesn't give, is null, as is an axis's coefficient wherever its conductivity is. So is any mass or power factor that rests on one, or itself changes by over 10%, or whose best doping isn't settled. The values along an axis are null wherever it conducts under 2% as well as the best, since the fit's errors of a few meV can exceed the bands' own dispersion along it.", "If the real crystal has a gap, even HSE06 may leave it too narrow or closed, since the structure was relaxed without one, which can move the bonds that set it.", "The undoped crystal's own electrons and holes change the coefficient by 10 μV/K or more up to 10¹⁹ per cm³ at 300 K, up to 10²⁰ at 600 K and up to 10²⁰ at 900 K, and the second set's often at heavier doping and lower temperature too. Those values hang on the gap, and on giving electrons and holes the same relaxation time.", "The undoped values hang on the gap, and the coefficient above all on the assumption that electrons and holes have the same relaxation time. At 900 K the two sets disagree even in its sign, so the bands alone don't settle it.", "The values without an axis are for grains of all orientations side by side. It can conduct under 5% as well along b as it does at best, so the coefficient there is of little use, and a few carriers of the other sign can set it.", "The highest power factor is sought among the dopings of 10¹⁷ to 10²¹ per cm³ that give the coefficient the carriers' own sign, and leave the Fermi level within 0.5 eV of the gap. At 600 and 900 K it is still rising at one of those limits. At 300 and 600 K its coefficient is under 100 μV/K in size, so the carriers' own conduction of heat would leave a poor thermoelectric."]}, "run_times": {"this_property": ["r²SCAN single point (6 atoms, 60 k-points): 5 s on 4 vCPUs (AMD EPYC).", "r²SCAN single point (6 atoms, 640 k-points): 8 s on 4 vCPUs (AMD EPYC 9R45).", "r²SCAN single point with band energies, 2 runs (6 atoms, 280 k-points): 7 s (bands at 270 k-points) and 9 s (bands at 798 k-points) on 16 vCPUs (AMD EPYC).", "r²SCAN single point with band energies, 2 runs (6 atoms, 280 k-points): 9 s (bands at 20 k-points) and 10 s (bands at 25 k-points) on 4 vCPUs (AMD EPYC).", "r²SCAN+SOC single point with band energies, 9 runs (6 atoms, 324 k-points): from 10 s (bands at 2 k-points) to 21 s (bands at 191 k-points) on 16 vCPUs (AMD EPYC), summing to 2.3 min.", "Gaussian-process model of a hybrid's correction to the bands, 4 runs: 1 to 2 s each on 4 vCPUs (Intel Xeon), summing to 6 s.", "HSE06+SOC single point with band energies, 3 runs (6 atoms, 60 k-points, light settings): from 55 s (bands at 19 k-points) to 62 s (bands at 23 k-points) on 16 vCPUs (AMD EPYC), summing to 2.9 min.", "r²SCAN+SOC single point with band energies, 3 runs (6 atoms, 324 k-points): from 55 s to 72 s (both of those: bands at 232 k-points) on 16 vCPUs (Intel Xeon), summing to 3.2 min.", "BoltzTraP2, band interpolation and Boltzmann transport, 4 runs (6 atoms, 4 bands): from 27 s to 46 s (both of those: 1,030 irreducible k-points) on 4 vCPUs (AMD EPYC), summing to 2.4 min.", "BoltzTraP2, band interpolation and search for valleys (6 atoms, 4 bands, 339 irreducible k-points): 14 s on 4 vCPUs (AMD EPYC).", "Together these used 2.5 vCPU-hours."]}}